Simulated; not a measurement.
{"formula": "C4H14CoN2O6P2", "space_group": "C2/c", "property": "relaxed structure and formation energy", "method": {"name": "r²SCAN+rVV10", "program": "dft", "known_error": "On molecular and organic crystals with hydrogen in our tests, none with a Hubbard U, it put 14 formation energies 0.1 eV per atom below their measured enthalpies, and made volumes 5% too small, on average. Its competing phases and elements may have used any of our builds. Put on one zero, their energies agreed within 0.13 meV per atom in nine of ten, but about one magnetic run in fifty ended in another state."}, "notes": ["The hull is built from a list of measured and predicted phases of these elements, in the same method. Most of those were relaxed by a learned potential and then loosely by DFT, which in a few left the potential's cell as it was.", "In our tests the cohesive energies of 22 transition metals missed by 0.4 eV per atom on average, and a compound carries its elements' errors in proportion.", "The formation energy leaves out zero-point energy, which matters with so much hydrogen, and in our tests those of compounds rich in N–H bonds lay 0.06 to 0.19 eV per atom below their measured enthalpies.", "An organic compound can lie far above the hull and still keep, since its bonds change only over high barriers.", "The groups are judged by their atoms' distances, and leave out bonds to metals.", "A label such as H1 counts that element's sites, in the structure's order.", "Our list of phases has no other structure of this formula, so none was compared.", "Without a U, the gap in r²SCAN+rVV10 of a compound with moments on an open d shell can be several times too narrow.", "r²SCAN+rVV10 can choose the wrong magnetic order, or give one to a crystal that really has none."], "values": {"formation_energy_eV_per_atom": -0.776, "energy_above_hull_meV_per_atom": 126, "cohesive_energy_eV_per_atom": 4.3, "band_gap_eV": 2.52, "gap_is_direct": true, "least_direct_gap_eV": 2.52, "density_g_per_cm3": 1.92, "volume_Å3_per_atom": 9.16, "magnetic_order": "antiferromagnetic", "kind_of_order_is_decided_in_this_method": true, "net_moment_μB_per_formula_unit": 0.0, "covalent_groups_of_non_metals_per_formula_unit": {"C4H12N2": 1, "HPO3": 2}, "dimensions_of_bonding": 1, "is_polar": false, "nearest_neighbours_Å": {"N–H": 1.06, "H–C": 1.09, "H–P": 1.41, "P–O": 1.53, "Co–O": 1.94}, "neighbours": {"N": "2 H at 1.06 Å (110° apart) and 2 C at 1.48 Å (C–N–C 112°)", "H1": "1 P at 1.41 Å", "H2, H5, H6 and H7": "1 C at 1.09 Å", "H3 and H4": "1 N at 1.06 Å, facing 1 O at 1.59 to 1.64 Å (N–H···O 167 to 168°)", "Co": "4 O (2 at 1.94 and 2 at 1.95 Å) [CoO₄ tetrahedron, angles 105 to 114°]", "C1 and C2": "2 H at 1.09 Å (108° apart), 1 N at 1.48 Å and 1 C at 1.51 Å (N–C–C 110 to 111°)", "P": "1 H at 1.41 Å and 3 O at 1.53 Å", "O1 and O2": "1 P at 1.53 Å and 1 Co at 1.94 to 1.95 Å (P–O–Co 129 to 137°)", "O3": "1 P at 1.53 Å"}, "lowest_mixture_of_other_formulas": [{"formula": "NH4H2PO4", "space_group": "Fdd2", "share_of_atoms": 0.414, "formation_energy_eV_per_atom": -1.296, "structure_is_from": "the Materials Project"}, {"formula": "(NH4)2HPO4", "space_group": "P2_1/c", "share_of_atoms": 0.276, "formation_energy_eV_per_atom": -1.097, "structure_is_from": "the Materials Project"}, {"formula": "CH4", "space_group": "I-43m", "share_of_atoms": 0.151, "formation_energy_eV_per_atom": -0.258, "structure_is_from": "the Materials Project"}, {"formula": "C", "share_of_atoms": 0.108}, {"formula": "Co2P", "space_group": "Fm-3m", "share_of_atoms": 0.052, "formation_energy_eV_per_atom": -0.465, "structure_is_by_analogy": true}], "energy_above_that_mixture_meV_per_atom": 126}, "measured": ["Measured at an unlisted temperature: a = 17.783 Å, b = 7.249 Å, c = 8.832 Å and β = 105.28° (Liu et al., CrystEngComm, 2009; COD 7211617). The relaxed volume is 3.3% smaller. In the measured cell, the relaxed fractional coordinates put every atom but H within 0.10 Å of its measured place, and every H within 0.22 Å. A measured place of H is often rough, above all where it was found with X-rays, which hardly see H and put it too near the atom that it is bonded to.", "Measured: volume 9.47 Å³/atom (293 K, diffraction)."], "structure": {"cell": {"a": 17.283, "b": 7.291, "c": 8.715, "beta": 104.72}, "sites": [["N", "8f", 0.1904, 0.1105, 0.4875], ["H", "8f", -0.004, 0.1605, 0.0933], ["H", "8f", 0.1181, 0.3235, 0.5365], ["H", "8f", 0.164, 0.0113, 0.5471], ["H", "8f", 0.1619, 0.1111, 0.3651], ["H", "8f", 0.1963, 0.4579, 0.3659], ["H", "8f", 0.2055, 0.2778, 0.688], ["H", "8f", 0.2215, 0.4311, 0.0528], ["Co", "4e", 0, 0.586, 0.25], ["C", "8f", 0.1815, 0.291, 0.5598], ["C", "8f", 0.2242, 0.4392, 0.4922], ["P", "8f", 0.0688, 0.2447, 0.0869], ["O", "8f", 0.0685, 0.2637, 0.9124], ["O", "8f", 0.073, 0.4279, 0.1735], ["O", "8f", 0.1364, 0.1176, 0.1709]], "relaxed_in": "r²SCAN+rVV10", "before_relaxation": {"source": "a measured one from the Crystallography Open Database", "space_group": "C2/c", "cell": {"a": 17.783, "b": 7.249, "c": 8.832, "beta": 105.28}, "sites": [["N", "8f", 0.192, 0.1082, 0.4825], ["H", "8f", 0.0086, 0.161, 0.097], ["H", "8f", 0.1291, 0.319, 0.535], ["H", "8f", 0.1654, 0.02, 0.525], ["H", "8f", 0.1675, 0.11, 0.383], ["H", "8f", 0.2031, 0.455, 0.386], ["H", "8f", 0.2051, 0.273, 0.674], ["H", "8f", 0.2206, 0.451, 0.041], ["Co", "4e", 0, 0.5832, 0.25], ["C", "8f", 0.1825, 0.2882, 0.5563], ["C", "8f", 0.2242, 0.4393, 0.4941], ["P", "8f", 0.0699, 0.2446, 0.0883], ["O", "8f", 0.065, 0.268, 0.916], ["O", "8f", 0.0719, 0.4252, 0.1753], ["O", "8f", 0.1392, 0.1254, 0.1653]]}}, "notes_on_the_results": {"notes": ["DFT reaches this structure both by itself and after a learned potential has taken the relaxation's first steps. No distortion of lower symmetry was looked for, except any that an order of spins or orbitals brings, so the crystal may be unstable against one.", "Through its 4 O, Co shares corners with 4 P. Through its 3 O, P shares corners with 2 Co. That count leaves out N and C.", "The strongest bonds, judged by their lengths, form chains and separate C₄H₁₂N₂ groups, and the shortest contact between those is H–O at 1.59 Å. Between atoms other than H it is N–O at 2.64 Å.", "The formation energy is relative to N₂ molecules, H₂ molecules, ferromagnetic fcc Co (lower in r²SCAN+rVV10 than its usual form), graphite, black P (measured enthalpies usually start from red P or else from white P, which lies higher) and O₂ molecules.", "The Co₂P in the mixture lies 40 meV per atom below a measured form, which is in space group Pnma (COD 9009202).", "The relaxed crystal is itself among the listed phases, and the Materials Project or the COD lists a sample in its space group.", "The band gap is direct, at the zone-boundary point k = (0, 0, 0.5). The valence bands are as high at the zone-boundary point k = (1, 0, −0.5), to within 0.01 eV. Here k is in the reciprocal axes of the conventional cell."]}, "run_times": {"relaxation_and_ground_state": ["The learned potential PET-OMat, first guess at the structure, which DFT may not use (58 atoms): 21 s on 4 vCPUs (AMD EPYC).", "r²SCAN+rVV10 single point, 15 runs: from 8 s (58 atoms, 15 k-points, light settings) to 30 s (116 atoms, 18 k-points, spin-polarised, light settings) on 16 vCPUs (AMD EPYC), summing to 4.7 min.", "r²SCAN+rVV10 relaxation, 4 runs (58 atoms, spin-polarised): from 25 s (15 k-points, 8 steps) to 69 s (16 k-points, 14 steps) on 16 vCPUs (AMD EPYC), summing to 3.2 min.", "r²SCAN+rVV10 single point with band energies, 2 runs (58 atoms, 75 k-points, spin-polarised): 64 s (bands at 10 k-points) and 96 s (bands at 48 k-points) on 16 vCPUs (AMD EPYC).", "Together these used 2.8 vCPU-hours."]}}